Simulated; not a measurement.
{"material": "amorphous As₂₄In₁₆Ge₆Te₅₄", "family": "selector and phase-change alloys", "design": {"base": "Te", "second": "Ge", "second_percent": 6, "third": "As", "third_percent": 24, "fourth": "In", "fourth_percent": 16}, "nominal_atomic_percent": {"As": 24.0, "Ge": 6.0, "In": 16.0, "Te": 54.0}, "method": "One cell of this glass, which learned potentials quenched from the melt and DFT then relaxed. One cell's values scatter about the glass's. The melts were cooled under a load, which was chosen to bring six trial glasses near their measured densities. So fast a quench leaves more disorder than a real glass has, and the composition may really crystallise or unmix. VASP then calculated the cells in r²SCAN+rVV10 at one k-point, without spin. A cell counts as relaxed if no force is over 0.15 eV/Å. A learned potential proposes how the ions follow a strain or a field, and directions in which it slides are pinned. That can leave one cell's modulus a fifth too high. The moduli are Voigt's averages, an upper bound. Neighbours are counted within 0.4 Å of the sum of their covalent radii but not across four-membered rings, and their means are over the atoms. The mean bond length averages each kind of bond's median. The formation energy is from the elements' crystals and molecules, whose runs had their own cutoff and k-meshes, with no correction. The electrons' responses are plain r²SCAN's. The spectrum is of independent electrons on a finer mesh, with the empty bands raised by HSE06's shift. Tauc's line is fitted where α is 100,000 to 400,000 per cm. The index is at 1550 nm, from that spectrum alone. The index leaves out the defects' absorption, below the Tauc gap or under 0.25 eV in r²SCAN. A nearly gapless cell's index can be a fifth from the others'.", "check_against_measurements": {"summary": "Against measurements on chalcogenide films and glasses, this method's mean error, and its root-mean-square error in a change, were: density 3% low and 4% (32 cases, and 1 with no value); Young's modulus 14% low and 20% (32 cases); index 7% high and 11% (18 cases); dielectric constant κ 4% high and 24% (8 cases, and 2 with no value); Tauc gap 22% low and 29% (27 cases). Over amorphous materials of all sorts, they were 1% high and 2% for 50 bond lengths, and 1% high and 13% for 53 coordination numbers. Between like materials the Tauc gap did no better than predicting no change. There were too few cases to judge dielectric constant κ. No formation energy or thermal conductivity was compared.", "properties": {"density": {"bar": "met", "least_change_taken_as_resolved": "10%"}, "Young's modulus": {"bar": "missed, with an error in a change of 20%, against a bar of 13% and 44% for predicting no change", "least_change_taken_as_resolved": "22%"}, "refractive index": {"bar": "missed, with an error in a change of 11%, against a bar of 3.5% and 22% for predicting no change", "least_change_taken_as_resolved": "13%"}, "mean bond length": {"bar": "missed, with an error in a change of 2.7% among films, against a bar of 2% and 22% for predicting no change", "least_change_taken_as_resolved": "4%"}, "mean coordination number": {"bar": "missed, with an error in a change of 13% (15% among films), against a bar of 10% and 69% for predicting no change", "least_change_taken_as_resolved": "17%"}}, "failed": {"Tauc gap, between like materials": "an error in a change of 29%, against a bar of 9% and 24% for predicting no change"}}, "atoms_in_the_cell": {"As": 24, "Ge": 6, "In": 16, "Te": 54}, "density_g_per_cm3": 5.561, "youngs_modulus_gpa": 25.506, "mean_coordination": 2.98, "mean_bond_length_angstrom": 2.746, "formation_energy_ev_per_atom": -0.071, "static_dielectric_constant": 23.785, "refractive_index": 3.992, "tauc_gap_ev": 0.798, "bulk_modulus_gpa": 18.219, "shear_modulus_gpa": 10.068, "electronic_dielectric_constant": 13.288, "hse06_gap_between_levels_at_gamma_ev": 0.931, "failures": [], "structure_from_the_learned_potential": {"cubic_cell_side_angstrom": 14.737, "positions_angstrom": {"As": [[3.825, 1.93, 4.058], [1.018, 7.573, 5.228], [5.677, 4.642, 5.08], [10.868, 3.294, 8.989], [10.938, 6.253, 3.647], [1.973, 2.86, 2.688], [6.206, 0.371, 13.881], [4.956, 5.263, 2.752], [8.577, 11.944, 1.908], [10.88, 10.926, 10.634], [13.281, 7.089, 14.532], [5.844, 2.456, 12.603], [5.488, 7.681, 3.37], [13.85, 8.655, 6.337], [10.654, 7.089, 6.001], [3.532, 3.654, 5.806], [7.012, 2.498, 2.013], [3.934, 11.616, 8.373], [11.235, 10.259, 4.654], [14.01, 5.241, 1.258], [12.862, 6.452, 6.931], [11.235, 9.317, 8.763], [5.175, 0.904, 1.392], [2.575, 5.183, 3.325]], "Ge": [[4.659, 11.789, 13.485], [12.446, 12.136, 3.707], [3.728, 8.301, 12.03], [2.671, 7.971, 7.125], [9.123, 11.329, 4.175], [11.0, 11.093, 7.008]], "In": [[14.228, 3.251, 9.799], [2.152, 1.025, 8.232], [1.182, 13.703, 3.424], [12.832, 0.078, 0.636], [8.372, 11.545, 7.685], [0.45, 7.112, 10.0], [9.024, 3.73, 5.104], [5.608, 11.857, 4.99], [7.972, 13.757, 11.577], [2.064, 0.084, 14.306], [1.162, 8.627, 2.812], [8.733, 10.489, 13.249], [7.04, 6.454, 12.542], [12.33, 0.437, 7.663], [3.416, 4.445, 9.97], [11.622, 4.308, 12.812]], "Te": [[3.202, 10.786, 5.954], [5.369, 8.168, 13.995], [0.273, 9.492, 8.559], [1.999, 13.159, 9.24], [9.926, 13.082, 13.432], [14.029, 0.974, 3.081], [10.97, 2.172, 0.342], [8.948, 13.643, 5.358], [13.304, 11.816, 10.916], [7.006, 1.84, 4.581], [14.159, 5.461, 4.854], [2.598, 10.664, 11.995], [3.011, 14.552, 5.361], [3.253, 2.64, 0.364], [13.366, 9.008, 1.593], [9.468, 7.923, 11.903], [1.884, 2.346, 11.014], [11.677, 14.584, 4.455], [1.75, 6.232, 1.036], [2.674, 12.774, 1.324], [6.538, 11.307, 11.551], [5.975, 5.769, 9.928], [8.648, 8.909, 9.127], [0.657, 10.185, 14.239], [7.49, 9.719, 5.352], [0.076, 11.385, 4.432], [11.663, 3.764, 4.08], [4.051, 14.227, 12.374], [8.672, 0.679, 0.977], [13.143, 12.494, 7.649], [11.987, 12.21, 1.178], [4.87, 8.325, 9.644], [12.261, 1.378, 10.49], [4.63, 2.416, 7.865], [14.05, 3.44, 14.104], [10.727, 6.468, 14.529], [13.589, 9.379, 12.332], [6.989, 1.407, 10.469], [2.078, 6.322, 12.153], [3.771, 9.544, 2.495], [9.419, 3.836, 11.111], [12.844, 5.66, 10.413], [1.727, 5.487, 8.007], [5.086, 7.207, 5.977], [5.989, 13.179, 7.555], [9.639, 1.426, 7.607], [8.426, 9.473, 1.109], [7.526, 4.041, 13.896], [8.438, 5.758, 3.081], [9.91, 13.145, 9.556], [9.146, 5.414, 7.321], [6.069, 12.689, 2.354], [14.381, 14.634, 13.069], [14.527, 2.251, 7.09]]}}, "structure_relaxed_by_dft": {"cubic_cell_side_angstrom": 14.847, "positions_angstrom": {"As": [[3.799, 1.853, 4.061], [0.954, 7.68, 5.342], [5.708, 4.589, 5.114], [11.014, 3.334, 9.044], [10.979, 6.208, 3.698], [1.93, 2.87, 2.725], [6.179, 0.427, 13.996], [4.891, 5.279, 2.816], [8.709, 12.057, 1.817], [10.813, 11.17, 10.771], [13.434, 7.125, 14.645], [5.862, 2.583, 12.785], [5.476, 7.685, 3.436], [13.906, 8.828, 6.439], [10.601, 7.2, 5.985], [3.55, 3.581, 5.836], [7.012, 2.459, 2.036], [4.062, 11.701, 8.475], [11.256, 10.354, 4.63], [14.118, 5.287, 1.339], [12.788, 6.657, 7.015], [11.334, 9.468, 8.977], [5.157, 0.849, 1.428], [2.506, 5.207, 3.441]], "Ge": [[4.75, 11.812, 13.594], [12.51, 12.214, 3.68], [3.828, 8.326, 12.143], [2.706, 8.198, 7.147], [9.142, 11.432, 4.141], [11.102, 11.108, 7.055]], "In": [[14.427, 3.255, 9.733], [2.201, 0.916, 8.311], [1.175, 13.735, 3.39], [12.87, 0.149, 0.593], [8.54, 11.799, 7.649], [0.52, 7.128, 10.057], [9.171, 3.585, 5.334], [5.606, 12.012, 4.939], [8.008, 13.987, 11.592], [2.023, 0.053, 14.383], [1.107, 8.745, 2.922], [8.902, 10.667, 13.123], [7.17, 6.477, 12.651], [12.466, 0.415, 7.409], [3.48, 4.441, 10.015], [11.806, 4.233, 12.94]], "Te": [[3.215, 10.985, 6.069], [5.493, 8.206, 14.103], [0.142, 9.576, 8.722], [2.089, 13.195, 9.385], [9.882, 13.369, 13.555], [14.152, 0.957, 3.072], [11.038, 2.309, 0.51], [8.93, 13.804, 5.308], [13.128, 11.918, 11.742], [6.91, 1.929, 4.649], [14.259, 5.467, 5.14], [2.662, 10.69, 12.068], [3.04, 14.527, 5.334], [3.207, 2.602, 0.421], [13.475, 9.077, 1.562], [9.547, 7.939, 11.851], [1.918, 2.344, 11.068], [11.754, 14.7, 4.375], [1.729, 6.273, 1.158], [2.541, 12.754, 1.213], [6.58, 11.476, 11.547], [6.082, 5.729, 10.061], [8.738, 9.008, 9.187], [0.646, 10.216, 14.26], [7.485, 9.872, 5.375], [0.031, 11.44, 4.433], [11.851, 3.801, 4.315], [4.089, 14.294, 12.505], [8.752, 0.722, 1.038], [13.167, 12.575, 7.715], [12.066, 12.36, 1.127], [5.042, 8.288, 9.783], [12.443, 1.34, 10.328], [4.649, 2.351, 7.888], [14.257, 3.458, 14.311], [10.893, 6.467, 14.544], [13.711, 9.253, 12.361], [6.845, 1.538, 10.577], [2.176, 6.352, 12.247], [3.792, 9.576, 2.589], [9.584, 3.687, 11.243], [13.034, 5.615, 10.526], [1.885, 5.591, 8.042], [5.086, 7.331, 6.031], [6.032, 13.292, 7.602], [9.744, 1.497, 7.59], [8.713, 9.62, 0.904], [7.685, 4.082, 14.038], [8.591, 5.468, 3.057], [10.019, 13.43, 9.604], [9.136, 5.534, 7.377], [6.147, 12.734, 2.214], [14.437, 0.144, 13.108], [14.811, 2.197, 7.037]]}}, "run_times": ["melt and quench on a learned NEP in LAMMPS, and an anneal on PET-MAD-S 1.6, 6 runs (100 atoms): 972 to 1,035 s each on 4 vCPUs (AMD EPYC).", "r²SCAN+rVV10 relaxation in VASP, 6 runs (100 atoms): 629 to 1,709 s each on 16 vCPUs (AMD EPYC, Intel Xeon).", "r²SCAN response to a field in VASP, 3 runs (100 atoms): 1,800 to 3,199 s each on 16 vCPUs (AMD EPYC, Intel Xeon).", "r²SCAN+rVV10 force constants in VASP, 3 runs (100 atoms): 685 to 1,834 s each on 16 vCPUs (AMD EPYC, Intel Xeon).", "r²SCAN+rVV10 elastic constants in VASP, 6 runs (100 atoms): 928 to 1,884 s each on 16 vCPUs (AMD EPYC).", "HSE06 levels in VASP, 4 runs (100 atoms): 155 to 313 s each on 16 vCPUs (AMD EPYC).", "r²SCAN optical spectrum in VASP, 4 runs (100 atoms): 664 to 777 s each on 16 vCPUs (AMD EPYC).", "r²SCAN response to a field in VASP, with no result: 93 s on 16 vCPUs (Intel Xeon)."]}